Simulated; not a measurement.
{"property": "adsorption energy", "adsorbate": "HCOOH", "adsorbate_name": "formic acid", "adsorbate_formula": "CH2O2", "surface": "a free sheet of graphene", "series": ["Adsorption of HCOOH on layered materials, changing the material"], "definition": "The energy of the slab with one adsorbate, less those of the relaxed clean slab and the free adsorbate, so that a negative one means binding. It has no zero-point, thermal or spin–orbit term.", "method": "Plane-wave PAW DFT, with a dipole correction and Gaussian smearing of 0.2 eV, extrapolated to none. r²SCAN+rVV10 relaxed the slabs at a cutoff of 570 eV with a shifted 3×3 mesh. rev-vdW-DF2 and RPBE-D3 are self-consistent single points on those structures, at 510 eV. D3 is the dftd3 library's, with zero damping for RPBE. The free adsorbate is in a box, at Γ with 0.01 eV of smearing. The DFT code's cutoffs are the middle of a smooth edge, and its single points have its search for lower electronic states. The slab's runs have no spin.", "slab": "The sheet has the bulk crystal's lattice, and one atom is held so that it can't drift. Its cell has 50 C, and one adsorbate on one side, which is 0.77 per nm².", "search": "The learned potential PET-MAD with D3 and another learned potential proposed poses from 208 starts and 48 further moves. DFT took a few steps in 10 trials, and went on to relax 4. The search was for the whole molecule, and didn't look for its reactions, whose products may lie much lower. Starts were put in contact, so a barrier may lie between the gas and a structure here.", "known_errors": "Against 9 measured energies of hydrocarbons, N₂ and CO on graphite or graphene, r²SCAN+rVV10 passed our check. It missed them by 0.01 eV on average (3% of their mean), and changes between like cases by 0.02 eV (7%). The other methods' errors in the energies were 6% in rev-vdW-DF2 and 6% in RPBE-D3. In 76 adsorptions of molecules on silicon and, less often, its oxide and nitride, mostly weak ones, the mean differences from our values corrected to CCSD(T) were 8% (0.05 eV) for r²SCAN+rVV10, 10% for rev-vdW-DF2, 12% for ωB97M-V, 15% for RPBE-D3 and 17% for HSE06-D3. In 70 random cases, two searches that were at least as thorough as this one differed by over 0.05 eV in five (by up to 1.2 eV, or about 50%), and in a sixth only one of them found a minimum with the molecule whole. So a lower structure is missed in a few per cent or more. In 25 cases, 1.3 to 2 times the area moved the energy by 0.02 eV on average (1%), and 0.19 at most. In 27 cases on nine crystalline faces, a slab half as thick again moved it by 0.01 eV on average (1%) and 0.08 at most, but on rutile TiO₂(110) the thickness moved it by up to 0.3 eV (12%).", "adsorption_energy_eV": {"r²SCAN+rVV10": -0.25, "rev-vdW-DF2": -0.22, "RPBE-D3": -0.23}, "agreement": "The 3 functionals agree on the sign. They span 0.03 eV, or 12% of r²SCAN+rVV10's value.", "in_r²SCAN+rVV10": {"geometry": {"about": "A bond here is a distance within 0.4 Å of the sum of two covalent radii, or 0.3 Å with H.", "binding": "No atom of it is within bonding distance of the surface, and it has no ordinary hydrogen bond.", "pair_that_comes_nearest_to_a_bond_ang": {"adsorbate H to surface C": 2.44}, "height_of_its_lowest_O_over_the_outermost_C_ang": 3.03, "its_most_changed_bonds_free_and_adsorbed_ang": {"C–O": [[1.343, 1.339], [1.197, 1.2]], "O–H": [[0.97, 0.974]], "C–H": [[1.098, 1.099]]}, "largest_move_in_the_slab_but_for_H_ang": {"C": 0.03}, "shortest_distance_to_its_periodic_images_ang": 10.09}, "parts_of_the_energy_eV": {"straining_the_slab": 0.0, "straining_the_adsorbate": 0.0, "joining_the_two_in_those_shapes": -0.25}, "rVV10's_term_within_the_whole_eV": -0.13, "bader_charges_e": {"net_on_the_adsorbate's_atoms": -0.02}, "dipole_of_the_free_adsorbate_debye": 1.55, "work_function_clean_and_covered_eV": [4.27, 4.27], "vibrations": {"about": "Harmonic and unscaled. The slab is fixed. Modes against the surface are rough, and those under 100 cm⁻¹ aren't listed.", "free_per_cm": [3706, 3030, 1809, 1400, 1300, 1117, 1044, 693, 631], "adsorbed_per_cm": [3616, 3019, 1792, 1402, 1302, 1123, 1046, 714, 634, 100], "change_of_zero_point_energy_on_adsorption_eV": 0.01}, "structure": {"about": "In Å, from the slab's nearest atom, with z along the outward normal.", "cell_ang": [[12.274, 0.0, 0.0], [-6.137, 10.629, 0.0], [0.0, 0.0, 17.0]], "adsorbate": ["O 0.87 0.60 3.17", "C 0.78 -0.66 3.61", "O 0.21 -1.55 3.04", "H 0.41 0.65 2.32", "H 1.31 -0.76 4.57"], "nearest_atoms_of_the_slab": ["C 0.00 0.00 0.00", "C 0.00 1.42 0.01", "C 1.23 -0.71 0.00", "C 1.23 2.13 0.01", "C -1.23 -0.71 0.01", "C 2.46 0.00 0.01", "C 2.46 1.42 0.01", "C -1.23 2.13 0.02", "C 1.23 -2.12 0.00", "C 0.00 -2.83 0.01", "C -1.23 -2.12 0.01", "C -2.45 0.00 0.01", "C -2.46 1.42 0.02", "C 1.23 3.55 0.02"]}}, "orbital_levels_from_the_vacuum_eV": {"about": "An empty level within 1.2 eV of the vacuum is left out.", "r²SCAN+rVV10": {"free_adsorbate": {"highest_filled": -7.23}}}, "runs_below": "They are those on the slab with its adsorbate, and any that ran out of memory. The references' had like inputs, and are left out with their warnings. The first steps were stopped after six on purpose, which the DFT code can call a failure.", "run_times": ["relaxations with a learned potential, and not DFT (55 atoms): 28 s on one shared H100.", "search for poses with the learned potential PET-MAD-S 1.6.0 and D3 (55 atoms): 795 s on 16 vCPUs (AMD EPYC).", "r²SCAN+rVV10 first steps from several poses in the DFT code, 3 runs (55 atoms): 499 to 862 s each on 8 vCPUs (Intel Xeon).", "r²SCAN+rVV10 relaxation, 4 runs (55 atoms): 96 to 409 s each on 8 vCPUs (AMD EPYC, Intel Xeon).", "r²SCAN+rVV10 forces at displaced structures, for vibrations, in the DFT code (55 atoms): 1,635 s on 8 vCPUs (Intel Xeon).", "r²SCAN+rVV10 single point (55 atoms): 69 s on 8 vCPUs (AMD EPYC).", "rev-vdW-DF2 and RPBE single points (55 atoms): 45 s on 8 vCPUs (Intel Xeon)."]}